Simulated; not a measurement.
{"formula": "C8H12Ag2FeN4O2S2", "space_group": "P2_1/c", "property": "band gap", "method": {"name": "HSE06, without phonons or spin–orbit coupling, but for the values that name the coupling", "program": "dft", "known_error": "In our tests on eight compounds of Cr, Fe, Co or Ni without moments, HSE06's gap was always wider than the measured one, by 0.5 to 2.3 eV, about as much as it lay above plain r²SCAN's."}, "notes": ["If this gap lies between the filled and the empty d levels of Fe, HSE06 may overstate it, since in pyrite it sets such levels over 1 eV farther apart than GW does (Zhang and Jiang, 2021, Front. Chem. 9, 747972).", "HSE06's band edges were sought on its k-mesh, at points where the ground state's bands lie at or near their edges, and where its own levels pointed to a narrower gap. So a place that symmetry doesn't fix is usually taken from those bands, and is only rough.", "Coordinates of k are in the reciprocal axes of the conventional cell."], "caution": "The crystal's structure or ground state is in some doubt; see the notes after the results.", "values": {"band_gap_eV": 3.16, "gap_type": "indirect", "valence_top_at": "near k = (0.27, 0, −0.56)", "conduction_bottom_at": "zone-boundary point k = (0.5, 0, 0)", "least_direct_gap_eV": 3.21, "least_direct_gap_at": "zone-boundary point k = (0.5, 0, 0)", "band_gap_with_spin_orbit_eV": 3.14}, "structure": {"cell": {"a": 8.083, "b": 13.814, "c": 7.215, "beta": 117.41}, "sites": [["Ag", "4e", 0.4624, 0.228, 0.8435], ["Fe", "2a", 0, 0, 0], ["C", "4e", 0.0739, 0.6681, 0.0693], ["C", "4e", 0.2717, 0.1639, 0.2265], ["C", "4e", 0.3198, 0.5222, 0.1221], ["C", "4e", 0.3348, 0.6259, 0.5719], ["O", "4e", 0.0124, 0.5495, 0.7673], ["N", "4e", 0.1657, 0.102, 0.1438], ["N", "4e", 0.2078, 0.5762, 0.5364], ["H", "4e", 0.0266, 0.2194, 0.5386], ["H", "4e", 0.0092, 0.6148, 0.1265], ["H", "4e", 0.1835, 0.7073, 0.1987], ["H", "4e", 0.2346, 0.0168, 0.6786], ["H", "4e", 0.3758, 0.0259, 0.5452], ["H", "4e", 0.4331, 0.5608, 0.249], ["S", "4e", 0.1767, 0.6085, 0.9296]], "relaxed_in": "r²SCAN+rVV10", "starting_structure": "a measured one from the Crystallography Open Database"}, "ground_state": {"method": "r²SCAN+rVV10", "program": "dft", "energy_above_hull_meV_per_atom": 355, "band_gap_eV": 1.79, "magnetic_order": "none"}, "notes_on_the_results": {"notes": ["The gap with spin–orbit coupling is HSE06's, less the 0.02 eV that the coupling takes from the gap in r²SCAN on this structure.", "The remaining notes are on the crystal's structure and ground state.", "Its volume ends 13% smaller than in the measured structure from which it began. The calculation leaves out thermal and zero-point expansion.", "An atom of Fe has a shortest bond of 1.89 Å, against 2.10 in the starting structure. So it may have ended in a lower spin state than the real crystal's, and then the structure, moments and gap aren't the real one's."]}, "run_times": {"this_property": ["HSE06 single point with band energies (62 atoms, 12 k-points, bands at 7 k-points): 38 s on 32 vCPUs (AMD EPYC).", "r²SCAN single point, 2 runs (62 atoms): 11 s (18 k-points) and 19 s (60 k-points) on 16 vCPUs (AMD EPYC).", "r²SCAN single point with band energies, 2 runs (62 atoms, 18 k-points): 29 s (bands at 36 k-points) and 48 s (bands at 82 k-points) on 16 vCPUs (AMD EPYC).", "r²SCAN+SOC single point with band energies (62 atoms, 18 k-points, with a search for the band edges over many further k-points): 49 s on 16 vCPUs (AMD EPYC).", "Together these used 62 vCPU-minutes.", "Of these, the runs added for a study of the band edges with spin–orbit coupling (methods run: r²SCAN, r²SCAN+SOC) used 42 vCPU-minutes.", "A calculation may also rest on runs that weren't added for it."]}}